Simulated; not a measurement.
{"formula": "CsLi2Br2Cl", "space_group": "Cmcm", "property": "electric field gradients and quadrupole couplings", "method": {"name": "r²SCAN+rVV10", "program": "dft", "known_error": "In our tests on 74 crystals, 83 quadrupole couplings of various elements lay typically 10% from the measured ones, and within 25% four times in five, though small ones can be far off."}, "notes": ["The gradients are for atoms at rest. Vzz is the tensor's principal value of largest size. A coupling is the size of eQVzz/h, for the isotope's tabulated quadrupole moment Q (Stone, IAEA, INDC(NDS)-0833, 2021).", "The remaining notes are on the crystal's structure and ground state.", "The gap of a halide in r²SCAN+rVV10 is typically 25 to 35% too narrow, by our tests."], "values": {"sites": {"Cs": {"Vzz_1e21_V_per_m2": 3.93, "asymmetry": 0.26, "isotope": "133Cs", "quadrupole_coupling_size_MHz": 0.326, "highest_NQR_line_MHz": 0.069}, "Li": {"Vzz_1e21_V_per_m2": 0.061, "asymmetry": 0.59, "isotope": "7Li", "quadrupole_coupling_size_MHz": 0.059, "highest_NQR_line_MHz": 0.031}, "Br": {"Vzz_1e21_V_per_m2": -2.87, "asymmetry": 0.53, "isotope": "79Br", "quadrupole_coupling_size_MHz": 21.4, "highest_NQR_line_MHz": 11.2}, "Cl": {"Vzz_1e21_V_per_m2": -2.33, "asymmetry": 0.49, "Vzz_axis": "along b", "isotope": "35Cl", "quadrupole_coupling_size_MHz": 4.61, "highest_NQR_line_MHz": 2.39}}}, "structure": {"cell": {"a": 9.946, "b": 11.532, "c": 5.955}, "sites": [["Cs", "4c", 0, 0.1721, 0.25], ["Li", "8e", 0.3482, 0, 0], ["Br", "8g", 0.2118, 0.8797, 0.25], ["Cl", "4c", 0, 0.5944, 0.25]], "relaxed_in": "r²SCAN+rVV10", "starting_structure": "a calculated one from the Alexandria database"}, "ground_state": {"method": "r²SCAN+rVV10", "program": "dft", "energy_above_hull_meV_per_atom": 21, "magnetic_order": "none"}, "notes_on_the_results": {"notes": ["By Löwdin's projections, Cl's p orbital along the axis of Vzz holds 1.93 electrons, and the two across it 1.90 each on average. These counts move charge from anions to cations, so they compare only between sites with like neighbours, and to about 0.03 electron. In our tests an imbalance of under 0.2 electron followed the gradient poorly."]}, "run_times": {"this_property": ["r²SCAN+rVV10 single point with electric field gradients (12 atoms, 120 k-points): 14 s on 4 vCPUs (AMD EPYC).", "r²SCAN+rVV10 single point (12 atoms, 120 k-points): 14 s on 4 vCPUs (AMD EPYC).", "Together these used 1.9 vCPU-minutes."]}}